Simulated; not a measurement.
{"formula": "Na5BiO5", "space_group": "C2/m", "property": "spin–orbit splittings at the band edges", "method": {"name": "r²SCAN with spin–orbit coupling", "program": "dft", "known_error": "In our tests on 11 semiconductors with no atom heavier than tellurium, r²SCAN's split-off energies were typically 5% under the measured ones (in Carrier and Wei, arXiv:cond-mat/0403409), while its gaps are usually too narrow, and its spin splittings have had only one test against measurement (Sakano et al., arXiv:1205.3005)."}, "notes": ["The bands, and so the gap, were made self-consistent with spin–orbit coupling, with no atom moved.", "The crystal has an inversion, which with time reversal keeps every level twofold, so no band's spins are split.", "Coordinates of k are in the reciprocal axes of the conventional cell.", "The remaining notes are on the crystal's structure and ground state.", "The gap in r²SCAN is typically 20 to 30% too narrow, by our tests."], "structure": {"cell": {"a": 10.842, "b": 4.522, "c": 6.501, "beta": 108.67}, "sites": [["Na", "2a", 0, 0, 0], ["Na", "4i", 0.3024, 0, 0.1735], ["Na", "4i", 0.321, 0, 0.6431], ["Bi", "2c", 0, 0, 0.5], ["O", "2d", 0, 0.5, 0.5], ["O", "4i", 0.1383, 0, 0.3378], ["O", "4i", 0.1495, 0, 0.8048]], "relaxed_in": "r²SCAN", "starting_structure": "a calculated one from the Materials Project"}, "values": {"r²SCAN_gap_without_the_coupling_eV": 1.54, "r²SCAN_gap_with_the_coupling_eV": 1.56, "valence_top_at": "near k = (0.49, 0.49, −0.5)", "conduction_bottom_at": "Γ", "valence_spin_splitting_meV": 0, "valence_spin_splitting_coefficient_α_eV_Å": 0, "conduction_spin_splitting_meV": 0, "conduction_spin_splitting_coefficient_α_eV_Å": 0}, "ground_state": {"method": "r²SCAN", "program": "dft", "energy_above_hull_meV_per_atom": 0, "magnetic_order": "none"}, "notes_on_the_results": {"notes": ["Without the coupling, neither edge is a threefold level that lies clear of the other bands, so no split-off energy is given."]}, "run_times": {"this_property": ["r²SCAN+SOC single point with band energies (11 atoms, 60 k-points, with a search for the band edges over many further k-points): 12 s on 16 vCPUs (Intel Xeon)."]}}